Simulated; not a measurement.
{"formula": "K3Co2Cl2F5", "space_group": "Imm2", "property": "band gap", "method": {"name": "HSE06, without phonons or spin–orbit coupling", "program": "dft", "known_error": "In our tests on 44 magnetic insulators of 3d metals, HSE06 missed the measured gap, mostly an edge of absorption, by 0.7 eV on average, and was usually too wide."}, "notes": ["Whether the gap is direct is judged in the zone of the magnetic cell, which is twice as large as the crystal's primitive cell and folds its bands.", "Excitations within a partly filled d shell can absorb light far below this gap.", "The remaining notes are on the crystal's structure and ground state.", "r²SCAN+U can choose the wrong magnetic order, or give one to a crystal that really has none.", "With a U, an order of the d orbitals can distort a crystal far more than it really does."], "values": {"band_gap_eV": 5.02, "gap_type": "direct", "least_direct_gap_eV": 5.02, "sizes_of_the_largest_moments_within_atomic_spheres_μB": {"Co": 2.62}}, "structure": {"cell": {"a": 4.181, "b": 23.121, "c": 4.182}, "sites": [["K", "2a", 0, 0, 0], ["K", "4d", 0, 0.1672, 0.0059], ["Co", "4d", 0, 0.4131, 0.0049], ["Cl", "4d", 0, 0.3087, 0.0042], ["F", "2b", 0, 0.5, 0.0097], ["F", "4d", 0, 0.0841, 0.5042], ["F", "4d", 0, 0.4159, 0.505]], "relaxed_in": "r²SCAN+U (U = 2.3 eV on Co)", "starting_structure": "a calculated one from the Alexandria database"}, "ground_state": {"method": "r²SCAN+U", "program": "dft", "energy_above_hull_meV_per_atom": 8, "band_gap_eV": 3.87, "magnetic_order": "antiferromagnetic"}, "notes_on_the_results": {"notes": ["The remaining notes are on the crystal's structure and ground state.", "The crystal's structure is within 0.1 Å of space group I4/mmm.", "The crystal's relaxation began in space group I4/mmm with 12 atoms in the primitive cell, and didn't keep that symmetry."]}, "run_times": {"this_property": ["HSE06 single point with band energies (24 atoms, 16 k-points, bands at 5 k-points, spin-polarised): 2.1 min on 16 vCPUs (Intel Xeon)."]}}